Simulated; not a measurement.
{"series": "Ions by the loss of F from MOF4, in the gas", "what_changes": "the central atom, M", "about": "These values are gathered from the members' own records, and the series may have further members that aren't given here. A pair of members is compared in the methods that have both. The methods disagree on it if two put it in opposite orders, each by more than any stated margin, and it's otherwise too close to tell if one is within that margin. Signs are counted likewise. A percentage is null where the mean size is within the margin. Agreement between methods doesn't show that they're right.", "quantities": [{"quantity": "the threshold at 0 K of dissociative attachment, with the electron on what is lost, in eV", "methods_and_checks": ["A threshold is the least energy that an electron has to bring for the parts at rest, with no barrier or resonance calculated, and a negative one means that the step gives out energy. Single points in PySCF, in a triple-zeta basis with diffuse functions (quadruple zeta for CCSD(T)), on ωB97X-D3(BJ) structures, with a shared spin–orbit shift and, unless the value is vertical, zero-point energy. A member may never have been made. Each ion has the lowest form that any start reached. Other isomers weren't searched for, and may lie lower. Thresholds of attachment aren't checked against measurements."], "members": [{"member": "e⁻ + CrOF4 → CrOF3 + F⁻", "note": "ωB97M-V is 0.49 eV from CCSD(T) for this value, so the main value is unsure. CCSD(T) is unsure, since its triples move it by 1.06 eV for this value. Its own record has more doubts.", "ωB97M-V": -1.98, "PBE0-D3(BJ)": -1.72, "r²SCAN-D4": -0.89, "B2GP-PLYP-D3(BJ)": 0.69, "CCSD(T)": -1.49}, {"member": "e⁻ + MoOF4 → MoOF3 + F⁻", "ωB97M-V": 0.92, "PBE0-D3(BJ)": 1.07, "r²SCAN-D4": 1.47, "B2GP-PLYP-D3(BJ)": 1.1, "CCSD(T)": 1.06}, {"member": "e⁻ + WOF4 → WOF3 + F⁻", "ωB97M-V": 2.13, "PBE0-D3(BJ)": 2.23, "r²SCAN-D4": 2.46, "B2GP-PLYP-D3(BJ)": 2.24, "CCSD(T)": 2.2}, {"member": "e⁻ + ReOF4 → ReOF3 + F⁻", "ωB97M-V": 1.29, "PBE0-D3(BJ)": 1.42, "r²SCAN-D4": 1.67, "B2GP-PLYP-D3(BJ)": 1.4, "CCSD(T)": 1.34}, {"member": "e⁻ + RuOF4 → RuOF3 + F⁻", "ωB97M-V": -0.57, "PBE0-D3(BJ)": -0.4, "r²SCAN-D4": 0.02, "B2GP-PLYP-D3(BJ)": -0.23, "CCSD(T)": -0.35}, {"member": "e⁻ + OsOF4 → OsOF3 + F⁻", "ωB97M-V": 0.32, "PBE0-D3(BJ)": 0.43, "r²SCAN-D4": 0.54, "B2GP-PLYP-D3(BJ)": 0.39, "CCSD(T)": 0.27}, {"member": "e⁻ + IrOF4 → IrOF3 + F⁻", "ωB97M-V": -0.83, "PBE0-D3(BJ)": -0.61, "r²SCAN-D4": -0.38, "B2GP-PLYP-D3(BJ)": -0.93, "CCSD(T)": -0.92}, {"member": "e⁻ + SOF4 → SOF3 + F⁻", "ωB97M-V": 0.35, "PBE0-D3(BJ)": 0.3, "r²SCAN-D4": 0.25, "B2GP-PLYP-D3(BJ)": 0.22, "CCSD(T)": 0.43}, {"member": "e⁻ + SeOF4 → SeOF3 + F⁻", "ωB97M-V": -0.32, "PBE0-D3(BJ)": -0.34, "r²SCAN-D4": -0.35, "B2GP-PLYP-D3(BJ)": -0.36, "CCSD(T)": -0.07}, {"member": "e⁻ + TeOF4 → TeOF3 + F⁻", "note": "ωB97M-V is 0.44 eV from CCSD(T) for this value, so the main value is unsure.", "ωB97M-V": -0.29, "PBE0-D3(BJ)": -0.27, "r²SCAN-D4": -0.15, "B2GP-PLYP-D3(BJ)": -0.19, "CCSD(T)": 0.15}], "agreement": {"margin": 0.05, "all methods": {"on_each_member's_sign": {"agree": 7, "disagree": 2, "too_close_to_tell": 1}, "on_each_pair's_order": {"agree": 34, "disagree": 9, "too_close_to_tell": 2}}, "PBE0-D3(BJ) against ωB97M-V": {"on_each_member's_sign": {"agree": 10, "disagree": 0}, "on_each_pair's_order": {"agree": 43, "disagree": 0, "too_close_to_tell": 2}, "mean_difference": 0.109, "mean_absolute_difference_as_percent_of_the_mean_size": 13.7, "mean_absolute_difference_in_changes_between_members_as_percent_of_their_mean_size": 8.7}, "r²SCAN-D4 against ωB97M-V": {"on_each_member's_sign": {"agree": 9, "disagree": 0, "too_close_to_tell": 1}, "on_each_pair's_order": {"agree": 40, "disagree": 2, "too_close_to_tell": 3}, "mean_difference": 0.362, "mean_absolute_difference_as_percent_of_the_mean_size": 43.1, "mean_absolute_difference_in_changes_between_members_as_percent_of_their_mean_size": 28.8}, "B2GP-PLYP-D3(BJ) against ωB97M-V": {"on_each_member's_sign": {"agree": 9, "disagree": 1}, "on_each_pair's_order": {"agree": 35, "disagree": 7, "too_close_to_tell": 3}, "mean_difference": 0.331, "mean_absolute_difference_as_percent_of_the_mean_size": 42.8, "mean_absolute_difference_in_changes_between_members_as_percent_of_their_mean_size": 47.7}, "CCSD(T) against ωB97M-V": {"on_each_member's_sign": {"agree": 9, "disagree": 1}, "on_each_pair's_order": {"agree": 43, "disagree": 0, "too_close_to_tell": 2}, "mean_difference": 0.16, "mean_absolute_difference_as_percent_of_the_mean_size": 20.9, "mean_absolute_difference_in_changes_between_members_as_percent_of_their_mean_size": 16.4}}}, {"quantity": "the threshold at 0 K of dissociative ionisation, in eV", "methods_and_checks": ["A threshold is the least energy that an electron has to bring for the parts at rest, with no barrier or resonance calculated, and a negative one means that the step gives out energy. Single points in PySCF, in a triple-zeta basis with diffuse functions (quadruple zeta for CCSD(T)), on ωB97X-D3(BJ) structures, with a shared spin–orbit shift and, unless the value is vertical, zero-point energy. A member may never have been made. Each ion has the lowest form that any start reached. Other isomers weren't searched for, and may lie lower. The check that follows covers only the members that are marked as within it. On 16 measured thresholds of dissociative ionisation (of halomethanes, three hydrides and three carbonyls), ωB97M-V is off by a mean of 0.25 eV (2.1%), which passes the limit of 3% that was set beforehand, as do its trends."], "members": [{"member": "e⁻ + CrOF4 → CrOF3⁺ + F + 2 e⁻", "ωB97M-V": 12.92, "PBE0-D3(BJ)": 12.9, "r²SCAN-D4": 13.17, "B2GP-PLYP-D3(BJ)": 12.72, "CCSD(T)": 12.87}, {"member": "e⁻ + MoOF4 → MoOF3⁺ + F + 2 e⁻", "ωB97M-V": 13.49, "PBE0-D3(BJ)": 13.41, "r²SCAN-D4": 13.59, "B2GP-PLYP-D3(BJ)": 13.39, "CCSD(T)": 13.48}, {"member": "e⁻ + ReOF4 → ReOF3⁺ + F + 2 e⁻", "ωB97M-V": 14.38, "PBE0-D3(BJ)": 14.28, "r²SCAN-D4": 14.41, "B2GP-PLYP-D3(BJ)": 14.28, "CCSD(T)": 14.36}, {"member": "e⁻ + RuOF4 → RuOF3⁺ + F + 2 e⁻", "ωB97M-V": 13.91, "PBE0-D3(BJ)": 13.68, "r²SCAN-D4": 13.76, "B2GP-PLYP-D3(BJ)": 13.91, "CCSD(T)": 13.93}, {"member": "e⁻ + OsOF4 → OsOF3⁺ + F + 2 e⁻", "ωB97M-V": 14.32, "PBE0-D3(BJ)": 14.12, "r²SCAN-D4": 14.16, "B2GP-PLYP-D3(BJ)": 14.22, "CCSD(T)": 14.31}, {"member": "e⁻ + IrOF4 → IrOF3⁺ + F + 2 e⁻", "ωB97M-V": 13.97, "PBE0-D3(BJ)": 13.86, "r²SCAN-D4": 13.95, "B2GP-PLYP-D3(BJ)": 14.06, "CCSD(T)": 13.94}, {"member": "e⁻ + SOF4 → SOF3⁺ + F + 2 e⁻", "ωB97M-V": 12.37, "PBE0-D3(BJ)": 12.31, "r²SCAN-D4": 12.43, "B2GP-PLYP-D3(BJ)": 12.26, "CCSD(T)": 12.31}, {"member": "e⁻ + SeOF4 → SeOF3⁺ + F + 2 e⁻", "ωB97M-V": 13.32, "PBE0-D3(BJ)": 13.24, "r²SCAN-D4": 13.36, "B2GP-PLYP-D3(BJ)": 13.22, "CCSD(T)": 13.3}, {"member": "e⁻ + TeOF4 → TeOF3⁺ + F + 2 e⁻", "note": "The methods disagree on the spin of TeOF3⁺: the singlet is lower in r²SCAN-D4, by up to 0.03 eV. The relaxed TeOF3⁺ is taken as the triplet in every method. ωB97M-V is 0.40 eV from CCSD(T) for this value, so the main value is unsure.", "ωB97M-V": 14.02, "PBE0-D3(BJ)": 13.94, "r²SCAN-D4": 14.28, "B2GP-PLYP-D3(BJ)": 14.06, "CCSD(T)": 14.42}], "agreement": {"margin": 0.05, "all methods": {"on_each_member's_sign": {"agree": 9, "disagree": 0}, "on_each_pair's_order": {"agree": 31, "disagree": 2, "too_close_to_tell": 3}}, "PBE0-D3(BJ) against ωB97M-V": {"on_each_member's_sign": {"agree": 9, "disagree": 0}, "on_each_pair's_order": {"agree": 35, "disagree": 0, "too_close_to_tell": 1}, "mean_difference": -0.107, "mean_absolute_difference_as_percent_of_the_mean_size": 0.8, "mean_absolute_difference_in_changes_between_members_as_percent_of_their_mean_size": 9.5}, "r²SCAN-D4 against ωB97M-V": {"on_each_member's_sign": {"agree": 9, "disagree": 0}, "on_each_pair's_order": {"agree": 34, "disagree": 1, "too_close_to_tell": 1}, "mean_difference": 0.0456, "mean_absolute_difference_as_percent_of_the_mean_size": 0.9, "mean_absolute_difference_in_changes_between_members_as_percent_of_their_mean_size": 22.3}, "B2GP-PLYP-D3(BJ) against ωB97M-V": {"on_each_member's_sign": {"agree": 9, "disagree": 0}, "on_each_pair's_order": {"agree": 35, "disagree": 0, "too_close_to_tell": 1}, "mean_difference": -0.0644, "mean_absolute_difference_as_percent_of_the_mean_size": 0.7, "mean_absolute_difference_in_changes_between_members_as_percent_of_their_mean_size": 12.8}, "CCSD(T) against ωB97M-V": {"on_each_member's_sign": {"agree": 9, "disagree": 0}, "on_each_pair's_order": {"agree": 31, "disagree": 2, "too_close_to_tell": 3}, "mean_difference": 0.0244, "mean_absolute_difference_as_percent_of_the_mean_size": 0.5, "mean_absolute_difference_in_changes_between_members_as_percent_of_their_mean_size": 14.9}}}, {"quantity": "the threshold at 0 K of dissociative attachment, with the electron on what remains, in eV", "methods_and_checks": ["A threshold is the least energy that an electron has to bring for the parts at rest, with no barrier or resonance calculated, and a negative one means that the step gives out energy. Single points in PySCF, in a triple-zeta basis with diffuse functions (quadruple zeta for CCSD(T)), on ωB97X-D3(BJ) structures, with a shared spin–orbit shift and, unless the value is vertical, zero-point energy. A member may never have been made. Each ion has the lowest form that any start reached. Other isomers weren't searched for, and may lie lower. Thresholds of attachment aren't checked against measurements."], "members": [{"member": "e⁻ + CrOF4 → CrOF3⁻ + F", "note": "ωB97M-V is 0.77 eV from CCSD(T) for this value, so the main value is unsure. CCSD(T) is unsure, since its triples move it by 1.95 eV for this value.", "ωB97M-V": -2.71, "PBE0-D3(BJ)": -2.37, "r²SCAN-D4": -0.96, "B2GP-PLYP-D3(BJ)": -0.8, "CCSD(T)": -1.94}, {"member": "e⁻ + MoOF4 → MoOF3⁻ + F", "note": "CCSD(T) is unsure, since its triples move it by 0.69 eV for this value.", "ωB97M-V": 1.87, "PBE0-D3(BJ)": 2.02, "r²SCAN-D4": 2.64, "B2GP-PLYP-D3(BJ)": 2.25, "CCSD(T)": 2.08}, {"member": "e⁻ + ReOF4 → ReOF3⁻ + F", "ωB97M-V": 1.6, "PBE0-D3(BJ)": 1.83, "r²SCAN-D4": 2.2, "B2GP-PLYP-D3(BJ)": 1.77, "CCSD(T)": 1.57}, {"member": "e⁻ + RuOF4 → RuOF3⁻ + F", "note": "The methods disagree on the spin of RuOF3⁻: the triplet is lower in r²SCAN-D4, by up to 0.15 eV. The relaxed RuOF3⁻ is taken as the singlet in every method. The methods disagree on the spin of RuOF3⁻: the quintet is lower in r²SCAN-D4, by up to 0.05 eV. The relaxed RuOF3⁻ is taken as the singlet in every method. Its own record has more doubts.", "ωB97M-V": -0.93, "PBE0-D3(BJ)": -0.54, "r²SCAN-D4": 0.3, "B2GP-PLYP-D3(BJ)": -0.27, "CCSD(T)": -0.58}, {"member": "e⁻ + OsOF4 → OsOF3⁻ + F", "ωB97M-V": 0.13, "PBE0-D3(BJ)": 0.36, "r²SCAN-D4": 0.81, "B2GP-PLYP-D3(BJ)": 0.26, "CCSD(T)": 0.04}, {"member": "e⁻ + IrOF4 → IrOF3⁻ + F", "note": "The methods disagree on the spin of IrOF3⁻: the doublet is lower in B2GP-PLYP-D3(BJ), by up to 0.24 eV. The relaxed IrOF3⁻ is taken as the quartet in every method.", "ωB97M-V": -1.7, "PBE0-D3(BJ)": -1.51, "r²SCAN-D4": -1.05, "B2GP-PLYP-D3(BJ)": -1.37, "CCSD(T)": -1.59}, {"member": "e⁻ + SOF4 → SOF3⁻ + F", "ωB97M-V": -0.65, "PBE0-D3(BJ)": -0.59, "r²SCAN-D4": -0.52, "B2GP-PLYP-D3(BJ)": -0.76, "CCSD(T)": -0.56}, {"member": "e⁻ + SeOF4 → SeOF3⁻ + F", "ωB97M-V": -2.12, "PBE0-D3(BJ)": -2.07, "r²SCAN-D4": -1.93, "B2GP-PLYP-D3(BJ)": -2.18, "CCSD(T)": -1.88}, {"member": "e⁻ + TeOF4 → TeOF3⁻ + F", "ωB97M-V": -1.62, "PBE0-D3(BJ)": -1.62, "r²SCAN-D4": -1.39, "B2GP-PLYP-D3(BJ)": -1.63, "CCSD(T)": -1.29}], "agreement": {"margin": 0.05, "all methods": {"on_each_member's_sign": {"agree": 7, "disagree": 1, "too_close_to_tell": 1}, "on_each_pair's_order": {"agree": 30, "disagree": 5, "too_close_to_tell": 1}}, "PBE0-D3(BJ) against ωB97M-V": {"on_each_member's_sign": {"agree": 9, "disagree": 0}, "on_each_pair's_order": {"agree": 34, "disagree": 1, "too_close_to_tell": 1}, "mean_difference": 0.182, "mean_absolute_difference_as_percent_of_the_mean_size": 12.3, "mean_absolute_difference_in_changes_between_members_as_percent_of_their_mean_size": 8.4}, "r²SCAN-D4 against ωB97M-V": {"on_each_member's_sign": {"agree": 8, "disagree": 1}, "on_each_pair's_order": {"agree": 31, "disagree": 5}, "mean_difference": 0.692, "mean_absolute_difference_as_percent_of_the_mean_size": 46.7, "mean_absolute_difference_in_changes_between_members_as_percent_of_their_mean_size": 31.5}, "B2GP-PLYP-D3(BJ) against ωB97M-V": {"on_each_member's_sign": {"agree": 9, "disagree": 0}, "on_each_pair's_order": {"agree": 30, "disagree": 5, "too_close_to_tell": 1}, "mean_difference": 0.378, "mean_absolute_difference_as_percent_of_the_mean_size": 28.2, "mean_absolute_difference_in_changes_between_members_as_percent_of_their_mean_size": 32.9}, "CCSD(T) against ωB97M-V": {"on_each_member's_sign": {"agree": 8, "disagree": 0, "too_close_to_tell": 1}, "on_each_pair's_order": {"agree": 35, "disagree": 0, "too_close_to_tell": 1}, "mean_difference": 0.22, "mean_absolute_difference_as_percent_of_the_mean_size": 16.7, "mean_absolute_difference_in_changes_between_members_as_percent_of_their_mean_size": 15.2}}}]}